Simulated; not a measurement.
{"formula": "Li2NdTmSe4", "space_group": "P2/m", "property": "effective masses", "method": {"name": "r²SCAN without spin–orbit coupling or phonons, as the bare bands' conductivity masses, averaged over each edge's carriers at 300 K", "program": "Our DFT code and BoltzTraP2 26.3.1", "known_error": "We have no test with 4f electrons in the core, and in our tests against HSE06 with spin–orbit coupling, r²SCAN's mean masses were 8% off for the electrons of 12 semiconductors and 13% off for the holes of nine, which were mostly too light."}, "notes": ["A carrier's mass is the harmonic mean over directions.", "The distance to the next band is the least at one k-point, among the states within 0.1 eV of the edge.", "Real 4f levels, which are left out, can lie within the gap, and then take the place of a band edge.", "Coordinates of k are in the reciprocal axes of the conventional cell.", "The remaining notes are on the crystal's structure and ground state.", "Nd and Tm are calculated as trivalent, with their 4f electrons held in the core, so those moments and levels are left out. Their PAW files are pslibrary's, regenerated with an added f projector that was set by agreement with VASP.", "Tm's empty 4f level may really lie below the conduction band, and narrow the gap.", "The gap in r²SCAN is typically 20 to 30% too narrow, by our tests."], "structure": {"cell": {"a": 6.923, "b": 4.1, "c": 7.112, "beta": 110.01}, "sites": [["Li", "1a", 0, 0, 0], ["Li", "1f", 0, 0.5, 0.5], ["Nd", "1e", 0.5, 0.5, 0], ["Tm", "1g", 0.5, 0, 0.5], ["Se", "2m", 0.2443, 0, 0.737], ["Se", "2n", 0.2497, 0.5, 0.2603]], "relaxed_in": "r²SCAN", "starting_structure": "a calculated one from the Alexandria database"}, "values": {"electron_mass_mₑ": 0.47, "electron_masses_by_direction_mₑ": {"along b": 0.4, "normal to the ab plane": 0.44, "along a": 0.63}, "electron_density_of_states_mass_mₑ": 0.81, "effective_density_of_conduction_states_at_300_K_per_cm3": 1.8e+19, "conduction_bottom_at": "zone-boundary point k = (0.5, 0.5, −0.5)", "distance_to_the_next_conduction_band_eV": 0.07, "hole_mass_mₑ": 0.77, "hole_masses_by_direction_mₑ": {"normal to the bc plane": 0.35, "along c": 1.9, "along b": 1.9}, "hole_density_of_states_mass_mₑ": 2.0, "effective_density_of_valence_states_at_300_K_per_cm3": 7e+19, "valence_top_at": "Γ", "distance_to_the_next_valence_band_eV": 0.06}, "ground_state": {"method": "r²SCAN", "program": "our DFT code", "energy_above_hull_meV_per_atom": 9, "magnetic_order_without_4f_moments": "none"}, "notes_on_the_results": {"notes": ["The conduction band comes within 0.02 eV of its bottom at Γ too."]}, "run_times": {"this_property": ["Our DFT code, r²SCAN single point with band energies, 2 runs (8 atoms, 54 k-points): 8 s (bands at 1 k-point) and 21 s (bands at 78 k-points) on 4 vCPUs (Intel Xeon).", "Our DFT code, r²SCAN single point with band energies, 4 runs (8 atoms, 54 k-points): from 5 s (bands at 262 k-points) to 16 s (bands at 320 k-points) on 16 vCPUs, summing to 46 s.", "BoltzTraP2, band interpolation and Boltzmann transport (8 atoms, 5 bands, 596 irreducible k-points): 5 s on 4 vCPUs (AMD EPYC).", "Together these used 15 vCPU-minutes."]}}